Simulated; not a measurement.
{"formula": "Ni6ZnP", "space_group": "R-3m", "property": "optical response and colour of a metal", "method": {"name": "r²SCAN", "program": "dft", "known_error": "In our tests on 21 metals, its reflectance near 633 nm missed the measured one by 4 percentage points in the median, but by 19 to 28 in copper, TiN and AuAl₂, and in an earlier test by 38 in VN."}, "notes": ["The spectrum is that of independent particles, without local fields or spin–orbit coupling. The free electrons' damping isn't calculated, but taken as 0.1 eV. The transitions between bands are smeared by 0.1 eV, and their lifetimes, which would smooth peaks and dips, are left out.", "A reflectance is a flat surface's at normal incidence, and the colour is that of its mirror reflection in daylight. They and ε are means over polarisations. The film is free-standing and has that mean ε, and the sunlight is AM1.5G. The sphere is far smaller than the wavelength, and a value for a range is a mean over photon energy.", "These are the figures of the magnetic order that is given, and can change much with that order. The plasma energy and colour can be far off if the moments are false.", "The lowest plasmon is taken as the first energy at which ε₁ rises through zero with an ε₂ under 2, or under 5 if that zero is sharp. The strongest peak of energy loss can lie far higher. Over 8 eV ε₁ often grazes zero, so the plasmon can be many eV wide, and another zero could have counted. Its energy hasn't been tested against measurement."], "caution": "The crystal's structure or ground state is in some doubt; see the notes after the results.", "structure": {"cell": {"a": 3.937, "c": 19.266}, "sites": [["Ni", "6c", 0, 0, 0.1326], ["Ni", "6c", 0, 0, 0.261], ["Ni", "6c", 0, 0, 0.3887], ["Zn", "3a", 0, 0, 0], ["P", "3b", 0, 0, 0.5]], "relaxed_in": "r²SCAN", "starting_structure": "a calculated one from the Alexandria database"}, "values": {"unscreened_plasma_energy_of_free_electrons_eV": 3.97, "least_unscreened_plasma_energy_over_polarisations_eV": 3.87, "polarisation_of_plasmon_and_onset": "none, as they are those of the mean ε", "lowest_plasmon_eV": 16.69, "interband_onset_eV": null, "reflectance_percent": {"450 nm": 52, "550 nm": 54, "633 nm": 54, "650 nm": 54}, "permittivity_at_633_nm": {"ε1": -1.7, "ε2": 18}, "interband_ε2": {"0.5 eV": 89, "0.75 eV": 55, "1 eV": 37, "1.25 eV": 28, "1.5 eV": 22, "2 eV": 18, "3 eV": 11, "5 eV": 7.2}, "plasmonic_quality_−ε1/ε2_at_633_nm": 0.1, "colour_CIELAB": {"L*": 78, "a*": 0, "b*": 2, "C*": 2}, "sunlight_absorbed_by_an_opaque_piece_percent": 40, "daylight_through_a_10_nm_film_percent": 26, "width_of_hyperbolic_range_eV": 0.0, "absorption_of_a_small_sphere_in_water_um2_per_um3": {"400 to 700 nm": 18, "700 to 1350 nm": 5.6}, "mean_interband_ε2_from_800_to_2500_nm": 42}, "ground_state": {"method": "r²SCAN", "program": "dft", "energy_above_hull_meV_per_atom": 95, "magnetic_order": "antiferromagnetic", "kind_of_order_is_decided_in_this_method": false}, "notes_on_the_results": {"notes": ["The free electrons' plasma energy is 3.97 eV (3.9 across c and 4.2 along c). The mean ε₁ first rises through zero at 3.58 eV, but with an ε₂ of 8.5 that is too damped to count as a plasmon. The lowest zero that is sharp, or has little loss, is the plasmon at 16.69 eV.", "The mean ε₂ of the transitions between bands is already over 1 at 0.3 eV, the lowest energy that is looked at, so no onset is given. A clear window, in which it stays under 1 just above the plasmon, is looked for only where the plasmon lies under 5 eV.", "At 633 nm, depending on the polarisation, it reflects 52% across c and 58% along c, a contrast of 6 points.", "The absorption of a small sphere of it in water has no strong, clear peak between 0.5 and 5 eV, but rises to 62 μm² per μm³ by 5 eV. The sphere's plasmon needs ε₁ near −3.5 and a small ε₂.", "From 5.02 eV to 5.77 eV, ε₁ is negative for one polarisation and positive for another, and that is the widest of several such stretches. But to count as hyperbolic it has to be larger in size than ε₂ in both, and no such range is 0.05 eV wide. Within that stretch it comes nearest at 5.28 eV, where ε is 0.68 + 6.9i across c and −0.74 + 7.2i along c.", "The remaining notes are on the crystal's structure and ground state.", "The magnetic order is undecided, since the lowest states are too close to rank with confidence. Only some starts reach its moments, and DFT often gives such a metal moments that the real one lacks, so this one's may not be real."]}, "run_times": {"this_property": ["r²SCAN single point with independent-particle optics (8 atoms, 1,323 k-points, 124 bands, k·p interpolation between the k-points, spin-polarised): 73 s on 16 vCPUs (AMD EPYC)."]}}